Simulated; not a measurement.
{"material": "amorphous Ge₄₇Se₃₇S₁₆", "family": "selector and phase-change alloys", "design": {"base": "Ge", "second": "Se", "second_percent": 37, "third": "S", "third_percent": 16, "fourth": null, "fourth_percent": 0}, "nominal_atomic_percent": {"Ge": 47.0, "S": 16.0, "Se": 37.0}, "method": "One cell of this glass, which learned potentials quenched from the melt and DFT then relaxed. One cell's values scatter about the glass's. The melts were cooled under a load, which was chosen to bring six trial glasses near their measured densities. So fast a quench leaves more disorder than a real glass has, and the composition may really crystallise or unmix. VASP then calculated the cells in r²SCAN+rVV10 at one k-point, without spin. A cell counts as relaxed if no force is over 0.15 eV/Å. A learned potential proposes how the ions follow a strain or a field, and directions in which it slides are pinned. That can leave one cell's modulus a fifth too high. The moduli are Voigt's averages, an upper bound. Neighbours are counted within 0.4 Å of the sum of their covalent radii but not across four-membered rings, and their means are over the atoms. The mean bond length averages each kind of bond's median. The formation energy is from the elements' crystals and molecules, whose runs had their own cutoff and k-meshes, with no correction. The electrons' responses are plain r²SCAN's. The spectrum is of independent electrons on a finer mesh, with the empty bands raised by HSE06's shift. Tauc's line is fitted where α is 100,000 to 400,000 per cm. The index is at 1550 nm, from that spectrum alone. The index leaves out the defects' absorption, below the Tauc gap or under 0.25 eV in r²SCAN. A nearly gapless cell's index can be a fifth from the others'.", "check_against_measurements": {"summary": "Against measurements on chalcogenide films and glasses, this method's mean error, and its root-mean-square error in a change, were: density 3% low and 4% (32 cases, and 1 with no value); Young's modulus 14% low and 20% (32 cases); index 7% high and 11% (18 cases); dielectric constant κ 4% high and 24% (8 cases, and 2 with no value); Tauc gap 22% low and 29% (27 cases). Over amorphous materials of all sorts, they were 1% high and 2% for 50 bond lengths, and 1% high and 13% for 53 coordination numbers. Between like materials the Tauc gap did no better than predicting no change. There were too few cases to judge dielectric constant κ. No formation energy or thermal conductivity was compared.", "properties": {"density": {"bar": "met", "least_change_taken_as_resolved": "10%"}, "Young's modulus": {"bar": "missed, with an error in a change of 20%, against a bar of 13% and 44% for predicting no change", "least_change_taken_as_resolved": "22%"}, "refractive index": {"bar": "missed, with an error in a change of 11%, against a bar of 3.5% and 22% for predicting no change", "least_change_taken_as_resolved": "13%"}, "mean bond length": {"bar": "missed, with an error in a change of 2.7% among films, against a bar of 2% and 22% for predicting no change", "least_change_taken_as_resolved": "4%"}, "mean coordination number": {"bar": "missed, with an error in a change of 13% (15% among films), against a bar of 10% and 69% for predicting no change", "least_change_taken_as_resolved": "17%"}}, "failed": {"Tauc gap, between like materials": "an error in a change of 29%, against a bar of 9% and 24% for predicting no change"}}, "atoms_in_the_cell": {"Ge": 47, "S": 16, "Se": 37}, "density_g_per_cm3": 4.469, "youngs_modulus_gpa": 32.827, "mean_coordination": 2.94, "mean_bond_length_angstrom": 2.421, "formation_energy_ev_per_atom": -0.165, "static_dielectric_constant": 17.081, "refractive_index": 3.251, "tauc_gap_ev": 0.911, "bulk_modulus_gpa": 23.139, "shear_modulus_gpa": 12.99, "electronic_dielectric_constant": 9.615, "hse06_gap_between_levels_at_gamma_ev": 0.958, "failures": [], "structure_from_the_learned_potential": {"cubic_cell_side_angstrom": 13.678, "positions_angstrom": {"Ge": [[3.512, 11.616, 2.014], [7.946, 1.82, 12.266], [1.263, 7.391, 2.587], [10.764, 12.988, 8.847], [6.301, 6.17, 4.579], [11.098, 12.13, 3.819], [13.47, 13.553, 11.819], [8.189, 7.334, 5.546], [1.381, 12.418, 8.594], [1.175, 5.98, 12.27], [6.496, 2.269, 8.685], [4.836, 0.859, 3.88], [9.006, 1.658, 2.84], [1.795, 9.78, 2.103], [4.935, 9.568, 10.73], [3.486, 6.583, 13.194], [13.302, 9.516, 12.734], [13.018, 4.649, 9.528], [12.234, 1.111, 1.407], [7.165, 9.68, 13.495], [7.123, 12.342, 9.249], [3.775, 4.228, 5.095], [10.461, 6.795, 12.511], [3.228, 10.436, 12.324], [6.236, 9.67, 3.942], [2.801, 5.268, 7.214], [7.276, 4.341, 12.273], [12.89, 4.163, 5.831], [12.861, 7.079, 13.301], [0.386, 8.788, 5.797], [11.538, 9.762, 2.459], [9.291, 4.783, 9.664], [3.362, 7.707, 7.765], [1.33, 2.938, 8.985], [8.314, 6.152, 0.042], [11.526, 11.101, 6.293], [0.929, 3.079, 0.905], [10.985, 10.17, 12.157], [9.646, 5.359, 6.214], [5.349, 9.227, 7.235], [10.179, 0.546, 12.206], [2.452, 11.978, 5.584], [6.954, 4.465, 2.874], [9.71, 2.736, 6.393], [9.129, 13.653, 6.446], [5.699, 3.069, 1.24], [1.691, 2.055, 6.544]], "S": [[11.897, 1.501, 11.218], [3.292, 4.117, 9.111], [0.376, 6.609, 10.292], [3.909, 1.977, 5.957], [11.828, 8.814, 6.1], [3.152, 8.895, 0.262], [3.921, 2.234, 2.211], [10.65, 13.411, 0.574], [11.914, 2.673, 7.142], [0.517, 0.679, 0.358], [1.552, 9.13, 7.669], [6.698, 7.535, 0.653], [7.316, 2.656, 4.153], [5.578, 10.839, 5.703], [9.505, 11.368, 7.435], [1.243, 6.993, 4.775]], "Se": [[0.642, 13.58, 6.448], [13.524, 10.859, 1.059], [10.296, 8.401, 10.72], [12.636, 7.113, 1.989], [7.054, 5.375, 10.141], [10.519, 6.243, 8.291], [1.109, 3.636, 12.183], [0.879, 3.131, 4.527], [3.5, 12.51, 13.471], [9.834, 9.728, 0.525], [11.385, 5.42, 4.573], [2.648, 5.715, 1.738], [12.1, 3.411, 1.231], [12.654, 11.377, 8.585], [9.756, 12.072, 11.088], [2.558, 13.308, 3.435], [4.755, 7.82, 3.818], [4.984, 3.784, 12.779], [5.745, 4.966, 6.524], [7.197, 1.139, 0.828], [8.573, 9.151, 4.014], [1.635, 0.728, 10.194], [0.631, 10.684, 4.377], [7.469, 8.212, 7.685], [6.742, 0.143, 7.195], [9.063, 2.516, 8.853], [0.254, 5.667, 7.384], [10.591, 4.547, 11.632], [3.97, 7.501, 10.078], [12.379, 0.485, 3.708], [9.101, 5.006, 1.991], [4.781, 11.06, 8.851], [1.174, 10.264, 11.098], [6.303, 0.716, 10.806], [8.729, 12.991, 4.058], [5.873, 11.324, 2.276], [7.238, 9.253, 11.024]]}}, "structure_relaxed_by_dft": {"cubic_cell_side_angstrom": 13.653, "positions_angstrom": {"Ge": [[3.265, 11.691, 1.954], [8.136, 1.851, 12.343], [1.196, 7.274, 2.536], [10.966, 13.3, 9.125], [6.419, 6.498, 4.635], [10.813, 12.039, 3.804], [13.644, 13.432, 11.733], [8.564, 7.623, 5.349], [1.536, 12.324, 8.887], [1.079, 6.119, 12.186], [6.524, 2.042, 8.892], [4.866, 0.848, 3.884], [8.979, 1.866, 2.962], [1.713, 9.704, 2.132], [4.771, 9.723, 10.618], [3.428, 6.584, 13.13], [13.102, 9.505, 12.681], [13.024, 4.502, 9.532], [12.279, 0.84, 1.579], [7.178, 9.546, 0.315], [7.534, 11.952, 9.738], [3.9, 4.281, 5.096], [10.366, 6.834, 12.404], [3.114, 10.337, 12.339], [6.073, 9.874, 3.781], [2.774, 5.285, 7.182], [7.302, 4.251, 12.194], [12.869, 3.763, 5.815], [12.72, 7.092, 13.249], [0.284, 8.688, 5.767], [11.273, 9.89, 2.406], [9.236, 4.72, 9.515], [3.43, 7.766, 7.614], [1.444, 2.9, 9.025], [8.257, 6.086, 13.58], [11.832, 11.314, 6.133], [0.368, 3.387, 0.914], [10.874, 10.169, 11.814], [9.259, 4.724, 5.819], [5.421, 9.37, 7.141], [10.613, 1.356, 12.725], [2.51, 11.717, 5.547], [6.786, 4.65, 2.943], [9.888, 2.339, 6.74], [8.904, 0.017, 6.378], [5.675, 3.153, 1.276], [1.882, 1.942, 6.597]], "S": [[12.084, 1.431, 11.042], [3.368, 4.165, 9.078], [0.432, 6.51, 10.088], [4.086, 2.022, 5.996], [11.772, 8.861, 6.18], [3.329, 8.854, 0.331], [3.917, 2.197, 2.187], [10.898, 13.178, 0.4], [12.107, 2.117, 7.172], [0.628, 1.008, 0.62], [1.542, 9.109, 7.581], [6.415, 7.312, 0.043], [7.197, 2.789, 4.206], [5.672, 11.032, 5.623], [9.778, 11.778, 7.33], [1.125, 6.87, 4.736]], "Se": [[0.898, 13.354, 6.659], [13.44, 10.826, 1.024], [10.255, 8.281, 10.483], [12.555, 6.926, 1.966], [7.061, 5.399, 10.108], [10.336, 5.86, 7.832], [0.973, 3.737, 12.248], [0.97, 2.846, 4.532], [3.135, 12.498, 13.344], [9.836, 9.568, 0.286], [11.277, 4.65, 4.379], [2.698, 5.66, 1.733], [11.295, 2.95, 0.806], [12.81, 11.745, 9.494], [9.751, 12.212, 11.124], [2.489, 13.308, 3.531], [4.658, 7.973, 3.795], [5.003, 3.754, 12.729], [5.729, 5.259, 6.537], [7.305, 1.291, 0.938], [8.344, 9.314, 3.5], [1.954, 0.789, 10.321], [0.568, 10.582, 4.304], [7.565, 8.466, 7.512], [6.693, 0.239, 7.18], [9.089, 2.322, 9.099], [0.16, 5.431, 7.283], [10.622, 4.6, 11.455], [4.092, 7.551, 9.964], [12.253, 0.34, 3.853], [8.955, 5.27, 2.059], [4.79, 11.145, 8.736], [1.167, 9.84, 11.086], [6.599, 0.452, 11.032], [8.553, 13.099, 4.038], [5.627, 11.527, 2.099], [7.028, 9.943, 11.324]]}}, "run_times": ["melt and quench on a learned NEP in LAMMPS, and an anneal on PET-MAD-S 1.6, 6 runs (100 atoms): 873 to 1,167 s each on 4 vCPUs (AMD EPYC, Intel Xeon).", "r²SCAN+rVV10 relaxation in VASP, 6 runs (100 atoms): 553 to 2,578 s each on 16 vCPUs (AMD EPYC, Intel Xeon).", "r²SCAN response to a field in VASP, 4 runs (100 atoms): 1,400 to 2,230 s each on 16 vCPUs (AMD EPYC, Intel Xeon).", "r²SCAN+rVV10 force constants in VASP, 4 runs (100 atoms): 468 to 639 s each on 16 vCPUs (AMD EPYC).", "r²SCAN+rVV10 elastic constants in VASP, 6 runs (100 atoms): 829 to 1,321 s each on 16 vCPUs (AMD EPYC).", "HSE06 levels in VASP, 4 runs (100 atoms): 133 to 215 s each on 16 vCPUs (AMD EPYC).", "r²SCAN optical spectrum in VASP, 4 runs (100 atoms): 407 to 613 s each on 16 vCPUs (AMD EPYC)."]}